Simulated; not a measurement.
{"formula": "K3HoBi2Se6", "space_group": "C2/m", "property": "effective masses", "method": {"name": "r²SCAN+rVV10 without spin–orbit coupling or phonons, as the bare bands' conductivity masses, averaged over each edge's carriers at 300 K", "program": "Our DFT code and BoltzTraP2 26.3.1", "known_error": "Without spin–orbit coupling, masses in compounds of Tl, Pb, Bi, Po or At can be far off, and in our tests on two lead chalcogenides were about four times the measured ones or more."}, "notes": ["A carrier's mass is the harmonic mean over directions.", "The distance to the next band is the least at one k-point, among the states within 0.1 eV of the edge.", "Spin–orbit coupling on its heavy atoms can change the masses markedly.", "Real 4f levels, which are left out, can lie within the gap, and then take the place of a band edge.", "Values are capped at 50 mₑ. A heavier mass is only rough, and the interpolation's noise can make it far too light.", "Coordinates of k are in the reciprocal axes of the conventional cell.", "The remaining notes are on the crystal's structure and ground state.", "Ho is calculated as trivalent, with its 4f electrons held in the core, so their moment and levels are left out. Its PAW file is pslibrary's, regenerated with an added f projector that was set by agreement with VASP.", "Without spin–orbit coupling, the gap in r²SCAN+rVV10 of a compound of Pb, Bi or Po can be far wider than the real one, as it is in PbTe and Bi₂Te₃.", "With spin–orbit coupling a gap in r²SCAN+rVV10 is usually too narrow, so it needn't be nearer the real one than the gap without.", "The ground state's values with spin–orbit coupling are our DFT code's without it, plus the changes that VASP finds in r²SCAN, since our DFT code can't add it with our PAW files that hold 4f electrons in the core."], "caution": "The crystal's structure or ground state is in some doubt; see the notes after the results.", "values": {"electron_mass_mₑ": 0.51, "electron_masses_by_direction_mₑ": {"along a": 0.34, "along b": 0.35, "normal to the ab plane": 9.2}, "electron_density_of_states_mass_mₑ": 0.91, "effective_density_of_conduction_states_at_300_K_per_cm3": 2.2e+19, "conduction_bottom_at": "zone-boundary point k = (0, 0, 0.5)", "distance_to_the_next_conduction_band_eV": 0.86, "hole_mass_mₑ": 0.85, "hole_masses_by_direction_mₑ": {"along b": 0.55, "along a": 0.59, "normal to the ab plane": "over 50"}, "hole_density_of_states_mass_mₑ": 5.6, "effective_density_of_valence_states_at_300_K_per_cm3": 3.3e+20, "valence_top_at": "zone-boundary point k = (0.5, 0.5, 0)", "distance_to_the_next_valence_band_eV": 0.21}, "structure": {"cell": {"a": 7.331, "b": 12.695, "c": 7.957, "beta": 107.88}, "sites": [["K", "2a", 0, 0, 0], ["K", "4g", 0, 0.3298, 0], ["Ho", "2d", 0, 0.5, 0.5], ["Bi", "4h", 0, 0.1662, 0.5], ["Se", "4i", 0.2462, 0, 0.7129], ["Se", "8j", 0.2329, 0.3375, 0.7116]], "relaxed_in": "r²SCAN+rVV10", "starting_structure": "a calculated one from the Alexandria database"}, "ground_state": {"method": "r²SCAN+rVV10", "program": "our DFT code", "energy_above_hull_meV_per_atom": 0, "magnetic_order_without_4f_moments": "none"}, "notes_on_the_results": {"notes": ["Holes, whose edge lies at the zone-boundary point k = (0.5, 0.5, 0): 0.55 mₑ along b, 0.59 along a and 64 normal to the ab plane, with a harmonic mean of 0.85. Their density-of-states mass, with all bands and valleys, is 5.55 mₑ. At the edge's own wavevector, the next band lies 0.64 eV lower. Among the states within 0.1 eV of the edge, that vertical distance falls to about 0.21 eV.", "The remaining notes are on the crystal's structure and ground state.", "The ground state's band edges weren't searched for again with spin–orbit coupling, so its gap with that may be too wide."]}, "run_times": {"this_property": ["Our DFT code, r²SCAN+rVV10 single point with band energies, 6 runs (12 atoms, 24 k-points): from 33 s (bands at 53 k-points) to 76 s (bands at 200 k-points) on 16 vCPUs (Intel Xeon), summing to 5.0 min.", "BoltzTraP2, band interpolation and Boltzmann transport (12 atoms, 3 bands, 772 irreducible k-points): 25 s on 4 vCPUs (AMD EPYC).", "Together these used 82 vCPU-minutes."]}}